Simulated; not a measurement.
{"formula": "MnV4O12", "space_group": "P1", "property": "magnetic ordering temperature, exchange couplings and magnons", "method": {"name": "r²SCAN+U (U = 1.7 eV on Mn and 1 eV on V) fit to collinear orders' energies, with a classical Monte Carlo", "program": "The DFT code and UppASD 6.0.2", "known_error": "On oxides and fluorides with a U it was mostly too low, and came within a quarter of the measured ordering temperature for 7 of 9 in our first test but only 1 of 11 in a second, where it gave 0.1 to 2 times the measured one, and it was far too high for a ferromagnetic iodide."}, "notes": ["The couplings are from the energies of collinear orders, with the relaxed crystal held. 14 runs were made, in cells of up to 34 atoms. The k-meshes have 30 to 36 points.", "The magnons are from linear spin-wave theory without anisotropy.", "The Curie–Weiss temperature is much rougher than an ordering temperature, and can have the wrong sign where couplings compete.", "A coupling's neighbours are the number of such pairs that an atom of its first site has, on average.", "With the same couplings, quantum spins S would have mean-field and Curie–Weiss temperatures (S + 1)/S times as large as these classical ones.", "With a U the couplings and magnons may still be too strong. Classical spins order too low, which can hide that in the temperature.", "The remaining notes are on the crystal's structure and ground state.", "In our tests on oxides, the gap in r²SCAN with a U missed measured ones by 0.5 eV on average, and was about as often too wide as too narrow.", "r²SCAN+U can choose the wrong magnetic order, or give one to a crystal that really has none."], "caution": "Some of these results are doubtful; see the notes after them.", "values": {"neel_temperature_K": 2.5, "mean_field_temperature_K": 4.1, "curie_weiss_temperature_K": -2.9, "model_keeps_the_order": true, "magnon_bandwidth_meV": 0.8, "fastest_magnon_speed_km_per_s": 0.44, "slowest_magnon_speed_km_per_s": 0.15, "mean_spins_with_what_they_induce_μB": {"Mn": 3.0}, "chief_couplings": [{"pair": "Mn–Mn", "distance_Å": 4.84, "neighbours": 2, "spins": "opposed", "J_meV": -0.13}, {"pair": "Mn–Mn", "distance_Å": 5.24, "neighbours": 2, "spins": "opposed", "J_meV": -0.32}, {"pair": "Mn–Mn", "distance_Å": 7.06, "neighbours": 2, "spins": "parallel", "J_meV": 0.05}, {"pair": "Mn–Mn", "distance_Å": 7.33, "neighbours": 2, "spins": "parallel", "J_meV": 0.02}]}, "structure": {"cell": {"a": 4.842, "b": 5.239, "c": 7.332, "alpha": 83.16, "beta": 88.87, "gamma": 88.87}, "sites": [["Mn", "1a", -0.001, -0.0025, -0.0002], ["V", "1a", 0.0126, 0.5984, 0.7774], ["V", "1a", 0.4712, 0.1007, 0.2851], ["V", "1a", 0.5162, 0.1284, 0.7699], ["V", "1a", 0.9764, 0.5876, 0.3072], ["O", "1a", 0.1133, 0.668, 0.0685], ["O", "1a", 0.1977, 0.9552, 0.7758], ["O", "1a", 0.1917, 0.3388, 0.3641], ["O", "1a", 0.3208, 0.8429, 0.3743], ["O", "1a", 0.3211, 0.4533, 0.7516], ["O", "1a", 0.3329, 0.1415, 0.0663], ["O", "1a", 0.6151, 0.1279, 0.5606], ["O", "1a", 0.6902, 0.4506, 0.2637], ["O", "1a", 0.7176, 0.8518, 0.8786], ["O", "1a", 0.8133, 0.9684, 0.2267], ["O", "1a", 0.8273, 0.3141, 0.8771], ["O", "1a", 0.8903, 0.6463, 0.5668]], "relaxed_in": "r²SCAN+U (U = 1.7 eV on Mn and 1 eV on V)", "starting_structure": "a calculated one from the Materials Project"}, "ground_state": {"method": "r²SCAN+U", "program": "dft", "energy_above_hull_meV_per_atom": 70, "magnetic_order": "antiferromagnetic"}, "notes_on_the_results": {"notes": ["They are fitted to E = −Σ J e·e over pairs of unit vectors, so a positive J favours parallel spins. There are 6 couplings, out to 8.7 Å, which take in those of longer bonds. Of the couplings, 2 are too small to tell from none, and taken as none. The fit has no separate term for one bond within that reach, at 7.20 Å, so its coupling is either missing or taken in by others. The fit misses the energies by 0.01 meV per spin, where those energies span 0.96 meV per spin.", "All of one atom's couplings add up to: Mn +1.05 meV. In such a sum each counts as positive where it favours this order. In the model, parallel spins lie 0.90 meV per spin above this order, with the structure held.", "In the model this order is stable against every small turn, so no spiral, canting or other order lies lower."]}, "run_times": {"this_property": ["r²SCAN+U single point, 14 runs (34 atoms, spin-polarised): from 17 s (30 k-points) to 40 s (36 k-points) on 16 vCPUs (AMD EPYC), summing to 6.6 min.", "UppASD, classical Heisenberg Monte Carlo temperature scan with the model's ground state and spin waves (2 spins and 8 couplings per cell, supercells of some thousands of spins): 21 s on 16 vCPUs (AMD EPYC).", "Together these used 1.8 vCPU-hours."]}}